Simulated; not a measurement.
{"formula": "Sc2TiP3", "space_group": "C2/m", "property": "plasma frequency and Fermi velocity", "method": {"name": "r²SCAN", "program": "The DFT code and BoltzTraP2 26.3.1", "known_error": "In our tests on 28 metals, its plasma frequencies missed the measured ones by 13% in the median and were mostly too high, most of all in the magnets Fe and FeSn, at 1.7 and 2.6 times the measured."}, "notes": ["BoltzTraP2 interpolated the bands from 788 irreducible k-points. The sums over the Fermi surface are at 300 K, without spin–orbit coupling. The plasma frequency is Drude's, unscreened. All electrons are taken to have one mean free path λ, which isn't calculated. Correlations that make electrons heavier are left out."], "structure": {"cell": {"a": 6.353, "b": 11.004, "c": 6.376, "beta": 109.41}, "sites": [["Sc", "2a", 0, 0, 0], ["Sc", "2d", 0, 0.5, 0.5], ["Sc", "4g", 0, 0.3361, 0], ["Ti", "4h", 0, 0.1669, 0.5], ["P", "4i", 0.238, 0, 0.7385], ["P", "8j", 0.249, 0.1707, 0.2594]], "relaxed_in": "r²SCAN", "starting_structure": "a calculated one from the Alexandria database"}, "values": {"plasma_frequency_eV": 3.76, "rms_fermi_velocity_1e5_m_per_s": 5.11, "resistivity_times_mean_free_path_1e-16_ohm_m2": 18.5, "lowest_plasma_frequency_eV": 3.61, "highest_plasma_frequency_eV": 3.92, "resistivity_times_mean_free_path_along_best_axis_1e-16_ohm_m2": 16.9, "resistivity_times_mean_free_path_along_worst_axis_1e-16_ohm_m2": 20.6}, "ground_state": {"method": "r²SCAN", "program": "dft", "energy_above_hull_meV_per_atom": 40, "magnetic_order": "none"}, "notes_on_the_results": {"notes": ["The plasma frequency is 3.92 eV at 11° from [10−1], 3.75 along b and 3.61 at 11° from [101], with a root mean square of 3.76. On their own k-mesh, these sums have 0.36 states per eV and atom at the Fermi level.", "The resistivity times λ is 16.9 × 10⁻¹⁶ Ω m² at 10° from [10−1], 18.2 along b and 20.6 at 10° from [101], with a harmonic mean of 18.5."]}, "run_times": {"this_property": ["r²SCAN single point with band energies, 5 runs (12 atoms, 6×6×6 k-mesh): from 10 s (bands at 109 k-points) to 25 s (bands at 788 k-points) on 16 vCPUs (AMD EPYC), summing to 80 s.", "BoltzTraP2, band interpolation and Boltzmann transport, 3 runs (12 atoms, 7 bands): from 4 s (109 irreducible k-points) to 6 s (788 irreducible k-points) on 4 vCPUs (AMD EPYC), summing to 15 s.", "Together these used 22 vCPU-minutes."]}}